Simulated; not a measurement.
{"formula": "Cs2(N3)Br", "space_group": "P4/mbm", "property": "refractive index and optical absorption", "method": {"name": "r²SCAN+rVV10 by independent particles, moved to HSE06's gap, without excitons, local fields, phonons or spin–orbit coupling", "program": "dft", "known_error": "In our tests on 54 crystals with direct gaps over 1.2 eV, it missed the refractive index measured below the gap by 3% on average, while Abbe numbers were about a quarter too high, and absorption near the edge was often only half the measured."}, "notes": ["Local fields, which are strong in a molecule or a molecular ion, would lower the index most along its bonds, and can halve the birefringence.", "The onsets rest on HSE06's gap, which is too narrow in such halides, and leave out excitons, which lower a real edge and so take back part of that error. In our tests on five, that gap lay from 1.5 eV under the measured edge of absorption to 0.3 above it.", "The remaining notes are on the crystal's structure and ground state.", "r²SCAN makes azides too stable beside N₂. So an azide can seem stable though the real one would release energy by giving off N₂.", "The gap in r²SCAN+rVV10 is typically 20 to 30% too narrow, by our tests."], "values": {"refractive_index_at_long_wavelengths": 1.74, "electronic_permittivity": 3.04, "refractive_index_at_589_nm": 1.78, "refractive_index_at_589_nm_by_polarisation": {"across c": 1.84, "along c": 1.65}, "birefringence_at_long_wavelengths": 0.172, "birefringence_at_589_nm": 0.191, "abbe_number": 33, "onset_of_direct_absorption_at_1_per_μm_eV": 5.52, "onset_above_band_gap_eV": 0.25, "onset_of_direct_absorption_at_10_per_μm_eV": 5.86, "direct_absorption_at_589_nm_per_μm": 0, "efficiency_of_an_ideal_solar_cell_0.5_μm_thick_by_direct_absorption_percent": 0.0}, "structure": {"cell": {"a": 6.266, "c": 8.15}, "sites": [["Cs", "4e", 0, 0, 0.2462], ["N", "2c", 0, 0.5, 0.5], ["N", "4h", 0.1329, 0.6329, 0.5], ["Br", "2d", 0, 0.5, 0]], "relaxed_in": "r²SCAN+rVV10", "starting_structure": "a calculated one from the Materials Cloud three-dimensional crystals database, as copied in the data set Massive Atomic Diversity"}, "ground_state": {"method": "r²SCAN+rVV10", "program": "dft", "energy_above_hull_meV_per_atom": 0, "magnetic_order": "none"}, "notes_on_the_results": {"notes": ["Every transition is moved up by 0.84 eV, which makes the least direct gap 5.27 eV, as in HSE06. That is also its band gap.", "The transition across r²SCAN+rVV10's least direct gap, at Z, is forbidden or nearly so: its Kane energy 2|p|²/m is under 0.01 eV. The first transition at that point whose mean Kane energy is 1 eV or more lies 0.22 eV higher.", "Some polarisation reaches 1 per μm at 5.51 eV, and at 6.25 eV all of them do, a spread of 0.74 eV. By axis, it is first reached at 5.51 eV across c and 6.25 eV along c.", "Up to 12 eV, the mean ε₂, smoothed, has peaks of 6.7 at 6.6 eV, 3.1 at 8.1 eV and 2.8 at 9.7 eV."]}, "run_times": {"this_property": ["HSE06 single point with band energies (12 atoms, 3×3×3 k-mesh, bands at 5 k-points): 12 s on 16 vCPUs (AMD EPYC).", "r²SCAN+rVV10 single point with independent-particle optics, 2 runs (12 atoms, 64 k-points): 20 s (1 k-point for the optics, 29 empty bands) and 2.2 min (58 empty bands) on 4 vCPUs (AMD EPYC).", "Together these used 13 vCPU-minutes."]}}